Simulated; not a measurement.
{"formula": "La2Rh7", "space_group": "R-3m", "property": "optical response and colour of a metal", "method": {"name": "r²SCAN", "program": "dft", "known_error": "In our tests on 21 metals, its reflectance near 633 nm missed the measured one by 4 percentage points in the median, but by 19 to 28 in copper, TiN and AuAl₂, and in an earlier test by 38 in VN."}, "notes": ["The spectrum is that of independent particles, without local fields or spin–orbit coupling. The free electrons' damping isn't calculated, but taken as 0.1 eV. The transitions between bands are smeared by 0.1 eV, and their lifetimes, which would smooth peaks and dips, are left out.", "A reflectance is a flat surface's at normal incidence, and the colour is that of its mirror reflection in daylight. They and ε are means over polarisations. The film is free-standing and has that mean ε, and the sunlight is AM1.5G. The sphere is far smaller than the wavelength, and a value for a range is a mean over photon energy.", "r²SCAN misplaces the f levels of La, so the transitions from or to them are unreliable.", "The lowest plasmon is taken as the first energy at which ε₁ rises through zero with an ε₂ under 2, or under 5 if that zero is sharp. The strongest peak of energy loss can lie far higher. Over 8 eV ε₁ often grazes zero, so the plasmon can be many eV wide, and another zero could have counted. Its energy hasn't been tested against measurement."], "values": {"unscreened_plasma_energy_of_free_electrons_eV": 3.43, "least_unscreened_plasma_energy_over_polarisations_eV": 2.43, "polarisation_of_plasmon_and_onset": "across c", "lowest_plasmon_eV": 10.39, "interband_onset_eV": null, "reflectance_percent": {"450 nm": 60, "550 nm": 63, "633 nm": 66, "650 nm": 67}, "permittivity_at_633_nm": {"ε1": -11, "ε2": 28}, "interband_ε2": {"0.5 eV": 106, "0.75 eV": 63, "1 eV": 44, "1.25 eV": 44, "1.5 eV": 42, "2 eV": 26, "3 eV": 16, "5 eV": 8.4}, "plasmonic_quality_−ε1/ε2_at_633_nm": 0.4, "colour_CIELAB": {"L*": 84, "a*": 1, "b*": 3, "C*": 3}, "sunlight_absorbed_by_an_opaque_piece_percent": 33, "daylight_through_a_10_nm_film_percent": 18, "width_of_hyperbolic_range_eV": 0.0, "absorption_of_a_small_sphere_in_water_um2_per_um3": {"400 to 700 nm": 13, "700 to 1350 nm": 3.5}, "mean_interband_ε2_from_800_to_2500_nm": 54}, "structure": {"cell": {"a": 5.301, "c": 39.525}, "sites": [["La", "6c", 0, 0, 0.3534], ["La", "6c", 0, 0, 0.4497], ["Rh", "3a", 0, 0, 0], ["Rh", "6c", 0, 0, 0.1116], ["Rh", "6c", 0, 0, 0.2219], ["Rh", "9d", 0.5, 0, 0.5], ["Rh", "18h", 0.1668, 0.8332, 0.7243]], "relaxed_in": "r²SCAN", "starting_structure": "a calculated one from the Materials Project"}, "ground_state": {"method": "r²SCAN", "program": "dft", "energy_above_hull_meV_per_atom": 10, "magnetic_order": "none"}, "notes_on_the_results": {"notes": ["The free electrons' plasma energy is 3.43 eV (3.8 across c and 2.4 along c). The plasmon is given for light polarised across c, where the crystal conducts best. With the transitions between bands, the lowest plasmon lies at 10.39 eV, where that polarisation's ε₁ rises through zero and ε₂, with the free electrons' part, is 0.85.", "For light polarised across c, the ε₂ of the transitions between bands is already over 1 at 0.3 eV, the lowest energy that is looked at, so no onset is given. A clear window, in which it stays under 1 just above the plasmon, is looked for only where the plasmon lies under 5 eV.", "At 633 nm, depending on the polarisation, it reflects 63% across c and 73% along c, a contrast of 10 points.", "The absorption of a small sphere of it in water has no strong, clear peak between 0.5 and 5 eV, but rises to 64 μm² per μm³ by 5 eV. The sphere's plasmon needs ε₁ near −3.5 and a small ε₂."]}, "run_times": {"this_property": ["r²SCAN single point with independent-particle optics (18 atoms, 242 k-points, 212 empty bands): 70 min on 16 vCPUs (AMD EPYC)."]}}